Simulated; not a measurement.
{"formula": "Au2InSbSe4", "space_group": "P1", "property": "relaxed structure and formation energy", "method": {"name": "r²SCAN+rVV10", "program": "our DFT code"}, "notes": ["A learned potential took the relaxation's first steps, and DFT finished it. No distortion of lower symmetry was looked for, except any that an order of spins or orbitals brings, so the crystal may be unstable against one.", "The values with spin–orbit coupling rest on a further run, with no atom moved. All the others leave it out. In our tests on six compounds, our DFT code and VASP differed by 0.01 eV per atom on average in the coupling's effect on the formation energy.", "The hull is built from a list of measured and predicted phases of these elements, in the same method. Most of those were relaxed by a learned potential and then loosely by DFT, which in a few left the potential's cell as it was.", "In our tests the cohesive energies of 22 transition metals missed by 0.4 eV per atom on average, and a compound carries its elements' errors in proportion.", "A label such as Au1 counts that element's sites, in the structure's order.", "The formation energy is relative to fcc Au, fcc In, rhombohedral Sb and trigonal Se.", "Our list of phases has no other structure of this formula, so none was compared.", "Without spin–orbit coupling, a narrow gap in r²SCAN+rVV10 of a compound of Sb, Te, Hg or Tl can be too wide as well as too narrow."], "structure": {"cell": {"a": 5.567, "b": 6.774, "c": 6.872, "alpha": 109.42, "beta": 88.88, "gamma": 111.81}, "sites": [["Au", "1a", 0, 0, 0], ["Au", "1a", 0.0293, 0.4989, 0.5453], ["In", "1a", 0.7557, 0.4682, 0.0128], ["Sb", "1a", 0.5491, 0.9504, 0.2831], ["Se", "1a", 0.0586, 0.7584, 0.3662], ["Se", "1a", 0.4037, 0.2603, 0.2258], ["Se", "1a", 0.5537, 0.7077, 0.8815], ["Se", "1a", 0.9128, 0.2233, 0.7209]], "relaxed_in": "r²SCAN+rVV10", "before_relaxation": {"source": "a calculated one from the Alexandria database", "space_group": "P1", "cell": {"a": 5.718, "b": 6.887, "c": 7.088, "alpha": 107.84, "beta": 90.09, "gamma": 112.38}, "sites": [["Au", "1a", 0, 0, 0], ["Au", "1a", 0.0269, 0.4865, 0.5332], ["In", "1a", 0.7593, 0.4602, 0.0031], ["Sb", "1a", 0.5539, 0.9443, 0.278], ["Se", "1a", 0.0656, 0.7438, 0.3492], ["Se", "1a", 0.4112, 0.2489, 0.2118], ["Se", "1a", 0.5565, 0.7086, 0.8902], ["Se", "1a", 0.8983, 0.217, 0.7136]]}}, "values": {"formation_energy_eV_per_atom": -0.205, "energy_above_hull_meV_per_atom": 125, "cohesive_energy_eV_per_atom": 3.19, "band_gap_eV": 0.92, "gap_is_direct": false, "least_direct_gap_eV": 1.29, "density_g_per_cm3": 6.98, "volume_Å3_per_atom": 28.16, "magnetic_order": "none", "formation_energy_with_spin_orbit_eV_per_atom": -0.19, "band_gap_with_spin_orbit_eV": 0.85, "least_direct_gap_with_spin_orbit_eV": 1.22, "dimensions_of_bonding": 3, "is_polar": true, "nearest_neighbours_Å": {"Au–Se": 2.42, "In–Se": 2.52, "Sb–Se": 2.65}, "neighbours": {"Au1": "3 Se (1 at 2.44, 1 at 2.47 and 1 at 2.95 Å, the nearest two 160° apart) and 1 Sb at 3.13 Å [AuSe₃, with angles of 90, 107 and 160°; 1 more Se at 3.51 Å]", "Au2": "4 Se (2 at 2.42 to 2.43 and 2 at 3.30 to 3.43 Å, the nearest two 169° apart) [AuSe₄, with angles of 79 to 169°; 1 more Se at 3.65 Å]", "In": "4 Se at 2.52 to 2.68 Å [InSe₄ tetrahedron, angles 91 to 123°]", "Sb": "4 Se (3 at 2.65 to 2.71 and 1 at 3.21 Å) and 1 Au at 3.13 Å [SbSe₄, with angles of 87 to 142°; 1 more Se at 3.66 Å]", "Se1": "1 Au at 2.42 Å, 1 In at 2.67 Å and 1 Sb at 2.70 Å", "Se2": "2 Au at 2.44 and 3.43 Å, 1 Sb at 2.65 Å and 1 In at 2.68 Å", "Se3": "2 Au at 2.47 and 3.30 Å, 1 In at 2.66 Å and 1 Sb at 2.71 Å", "Se4": "2 Au at 2.43 and 2.95 Å, 1 In at 2.52 Å and 1 Sb at 3.21 Å"}, "shortest_distances_of_other_pairs_Å": {"Au–In": 3.38, "In–Sb": 3.76, "Au–Au": 3.83}, "lowest_mixture_of_other_formulas": [{"formula": "InSbSe3", "space_group": "Pnma", "share_of_atoms": 0.625, "formation_energy_eV_per_atom": -0.492, "structure_is_from": "the Materials Project"}, {"formula": "AuSe", "space_group": "C2/m", "share_of_atoms": 0.25, "formation_energy_eV_per_atom": -0.088, "structure_is_from": "the Materials Project"}, {"formula": "Au", "share_of_atoms": 0.125}], "energy_above_that_mixture_meV_per_atom": 125}, "notes_on_the_results": {"notes": ["Through its 3 Se, Au1 shares corners with 3 Au (Au–Se–Au 87 to 156°), 3 In and 3 Sb. Through its 4 Se, Au2 shares corners with 3 Au (Au–Se–Au 87 to 156°), 4 In and 4 Sb. Through its 4 Se, In shares corners with 7 Au and 4 Sb. Through its 4 Se, Sb shares corners with 7 Au and 4 In.", "No moments survive from a start with parallel spins.", "The band gap is indirect, from a point near k = (0.43, −0.29, 0.17) to Γ. The least direct gap lies at Γ. Here k is in the reciprocal axes of the conventional cell."], "on_the_method": {"known_error": "On compounds with a large volume per atom in our tests, it missed measured formation enthalpies by 0.06 eV per atom and volumes by 1.7% on average. Its competing phases and elements may have used any of our builds. Put on one zero, their energies agreed within 0.13 meV per atom in nine of ten, but about one magnetic run in fifty ended in another state."}}, "run_times": {"relaxation_and_ground_state": ["The learned potential PET-MAD, first guess at the structure, which DFT may not use (8 atoms): 17 s on 4 vCPUs (AMD EPYC).", "Our DFT code, r²SCAN+rVV10 single point, 2 runs (8 atoms): 20 s (60 k-points) and 33 s (48 k-points, spin-polarised) on 4 vCPUs (AMD EPYC).", "Our DFT code, r²SCAN+rVV10 single point (8 atoms, 180 k-points): 13 s on 16 vCPUs (AMD EPYC).", "Our DFT code, r²SCAN+rVV10 relaxation (8 atoms, 48 k-points, 10 steps): 22 s on 16 vCPUs (AMD EPYC).", "Our DFT code, r²SCAN+rVV10 single point with band energies, 2 runs (8 atoms, 120 k-points): 11 s (bands at 37 k-points) and 20 s (bands at 315 k-points) on 16 vCPUs (AMD EPYC).", "Our DFT code, r²SCAN+rVV10+SOC single point with band energies (8 atoms, 60 k-points, bands at 15 k-points): 23 s on 16 vCPUs (AMD EPYC).", "Together these used 28 vCPU-minutes."]}}